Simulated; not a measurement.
{"formula": "TlMnScSe3", "space_group": "Cmcm", "property": "refractive index and optical absorption", "method": {"name": "r²SCAN+rVV10 by independent particles, moved to HSE06's gap, without excitons, local fields, phonons or spin–orbit coupling", "program": "dft", "known_error": "We have no test on magnets, and in our tests on 54 other crystals with direct gaps over 1.2 eV, it missed the refractive index measured below the gap by 3% on average."}, "notes": ["In a magnet one shift for all transitions is crude, and those within an ion's own shell, which colour many such crystals, are missing. If p, d or f levels of Tl form a band edge, spin–orbit coupling mixes them, which can brighten a weak or forbidden transition, though not one that parity forbids.", "The onsets share the error of HSE06's gap. In our tests on 44 magnetic insulators of 3d metals, HSE06 missed the measured gap, mostly an edge of absorption, by 0.7 eV on average, and was usually too wide.", "The remaining notes are on the crystal's structure and ground state.", "Without a U, the gap in r²SCAN+rVV10 of a compound with moments on an open d shell can be several times too narrow.", "r²SCAN+rVV10 can choose the wrong magnetic order, or give one to a crystal that really has none."], "values": {"refractive_index_at_long_wavelengths": 2.83, "electronic_permittivity": 7.98, "refractive_index_at_589_nm": 3.22, "refractive_index_at_589_nm_by_polarisation": {"along a": 3.24, "along b": 3.08, "along c": 3.35}, "birefringence_at_long_wavelengths": 0.124, "birefringence_at_589_nm": 0.27, "abbe_number": null, "onset_of_direct_absorption_at_1_per_μm_eV": 2.37, "onset_above_band_gap_eV": 0.26, "onset_of_direct_absorption_at_10_per_μm_eV": 2.78, "direct_absorption_at_589_nm_per_μm": 0, "efficiency_of_an_ideal_solar_cell_0.5_μm_thick_by_direct_absorption_percent": 13.6}, "structure": {"cell": {"a": 3.945, "b": 14.312, "c": 10.529}, "sites": [["Tl", "4c", 0, 0.2554, 0.25], ["Mn", "4c", 0, 0.5472, 0.25], ["Sc", "4a", 0, 0, 0], ["Se", "4c", 0, 0.9397, 0.25], ["Se", "8f", 0, 0.3718, 0.5446]], "relaxed_in": "r²SCAN+rVV10", "starting_structure": "a calculated one from the Alexandria database"}, "ground_state": {"method": "r²SCAN+rVV10", "program": "dft", "energy_above_hull_meV_per_atom": 30, "magnetic_order": "antiferromagnetic"}, "notes_on_the_results": {"notes": ["Every transition is moved up by 0.73 eV, which makes the least direct gap 2.22 eV, as in HSE06. The band gap in HSE06 is 2.12 eV, and without phonons nothing is absorbed between the two.", "The transition across r²SCAN+rVV10's least direct gap is forbidden or nearly so: its Kane energy 2|p|²/m is under 0.01 eV. The first transition at that point whose mean Kane energy is 1 eV or more lies 1.17 eV higher.", "The polarisations' onsets lie close together: their spread, from where one reaches 1 per μm to where all do, is 0.06 eV.", "Up to 9 eV, the mean ε₂, smoothed by 0.1 eV, has peaks of 9.7 at 3.2 eV and 9.7 at 5.2 eV.", "The mean index rises by 0.5119 from 656 to 486 nm, for an Abbe number of 4.3, which doesn't count, since the crystal absorbs at or near those wavelengths.", "Sunlight (AM1.5G) offers 12.2 mA/cm² above the band gap of 2.12 eV, of which a film 500 nm thick on a mirror, with no reflection at its front, absorbs 8.2 by direct transitions. With only the radiative loss of a perfect absorber with that gap, a film's efficiency would be 13.6%."]}, "run_times": {"this_property": ["HSE06 single point with band energies (24 atoms, 12 k-points, bands at 10 k-points, spin-polarised): 3.3 min on 32 vCPUs (Intel Xeon).", "r²SCAN+rVV10 single point with independent-particle optics (24 atoms, 72 k-points, 36-point k-mesh for the optics, 323 bands, k·p interpolation between the k-points, spin-polarised): 3.6 min on 16 vCPUs (Intel Xeon).", "r²SCAN+rVV10 single point with independent-particle optics (24 atoms, 72 k-points, 1 k-point for the optics, 76 empty bands, spin-polarised): 96 s on 16 vCPUs (Intel Xeon).", "Together these used 3.1 vCPU-hours."]}}